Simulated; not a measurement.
{"formula": "DySe", "space_group": "Fm-3m", "property": "surface energy and work function", "of": {"face": "(1 1 1)", "terminations": ["Dy, with Se at 1.65 Å beneath it as cut", "Se, with Dy at 1.65 Å beneath it as cut"]}, "method": {"name": "r²SCAN on a slab", "program": "our DFT code", "known_error": "In our r²SCAN tests, work functions were 0.2 eV too low on average and up to 0.7 (37 faces of 16 crystals), and five elements' mean surface energies within 21% of measurement; compounds' are untested."}, "notes": ["The surface stress is rough: in our test on one face of a metal, it went from 0.8 to 1.9 N/m with the mesh and the thickness.", "The cut breaks 21.1 Dy–Se (2.87 Å) bonds per nm², for the two new faces together.", "The slab's two sides differ, so its energy and stress are their means, and any pair of numbers is in the order of the terminations.", "The slab is bare and stoichiometric. A learned potential (PET-OMat) chose its cut and starting positions, from which r²SCAN relaxed it, with its middle held. A reconstruction may have been missed, and no other thickness was tried.", "The remaining notes are on the crystal's structure and ground state.", "Dy is calculated as trivalent, with its 4f electrons held in the core, so their moment and levels are left out. Its PAW file is pslibrary's, regenerated with an added f projector that was set by agreement with VASP."], "values": {"mean_surface_energy_J_per_m2": 1.07, "work_function_eV": [3.79, 4.94], "mean_tensile_surface_stress_averaged_over_directions_N_per_m": 0.7, "outer_atoms_move_out_from_slab_middle_A": [{"Dy": -0.04}, {"Se": 0.04}]}, "structure": {"cell": {"a": 5.732}, "sites": [["Dy", "4a", 0, 0, 0], ["Se", "4b", 0.5, 0.5, 0.5]], "relaxed_in": "r²SCAN", "starting_structure": "a calculated one from the Materials Project", "slab": {"atoms": 10, "thickness_A": 16.5, "surface_cell": {"a": 4.05, "b": 4.05, "gamma": 120.0}}}, "ground_state": {"method": "r²SCAN", "program": "our DFT code", "energy_above_hull_meV_per_atom": 0, "magnetic_order_without_4f_moments": "none"}, "notes_on_the_results": {"notes": ["Another cut of this face gives 1.0 J/m²."]}, "run_times": {"this_property": ["The learned potential PET-OMat, first guess at the structure, which DFT may not use (2 atoms): 15 s on 4 vCPUs (AMD EPYC).", "The learned potential PET-OMat, screening and relaxations of candidate slabs, 3 runs (at most 112 atoms): from 15 s (1 face) to 48 s (7 faces) on 16 vCPUs, summing to 85 s.", "Our DFT code, r²SCAN relaxation in a fixed cell (10 atoms, 81 k-points, cell with vacuum, 5 steps): 40 s on 4 vCPUs (Intel Xeon Platinum 8223CL).", "Our DFT code, r²SCAN relaxation in a fixed cell, 4 runs (cell with vacuum): from 11 s (10 atoms, 81 k-points, 5 steps) to 79 s (32 atoms, 35 k-points, 6 steps) on 16 vCPUs (AMD EPYC), summing to 2.6 min.", "Our DFT code, r²SCAN single point, 7 runs: from 20 s (10 atoms, 196 k-points, cell with vacuum) to 72 s (4 atoms, 2,240 k-points) on 4 vCPUs, summing to 4.8 min.", "Our DFT code, r²SCAN single point, 3 runs (cell with vacuum): from 31 s (16 atoms, 140 k-points) to 42 s (20 atoms, 112 k-points) on 16 vCPUs (AMD EPYC), summing to 1.9 min.", "Together these used 2.0 vCPU-hours.", "These runs were for 5 cuts of its faces together."]}}